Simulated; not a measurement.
{"formula": "Y0.125Bi0.875VO4", "space_group": "I4_1/amd", "property": "random alloy", "of": {"alloy": "Y1-xBixVO4", "x": 0.875}, "method": {"name": "r²SCAN on a special quasirandom cell of 96 atoms, at 0 K and without the entropy of mixing; the gap is HSE06's without spin–orbit coupling, self-consistent on one k-point, plus what a dense mesh adds in the end members, and with degenerate band edges averaged", "program": "Our DFT code, and icet 4.0 for the arrangement", "known_error": "In our tests on 25 oxides of early transition metals to which it gave 2 to 4 eV, HSE06 missed the measured gap, mostly an edge of absorption, by 0.4 eV on average, and was usually too wide."}, "notes": ["A point with no name holds a band edge of an end member, and in the alloy may lie on a valley's slope.", "In our tests two codes' mixing energies differed by up to 1.3 meV per atom, which here would be 0.07 eV in the interaction parameter.", "The cell holds only 2 Y atoms, so it is a rough stand-in for a random alloy, above all for the bowing.", "The distances are means over each shared site's 8 nearest atoms.", "Our list of phases has no other structure of this formula, so none was compared.", "Coordinates of k are in the reciprocal axes of the conventional cell."], "values": {"band_gap_eV": 3.89, "band_gap_with_spin_orbit_eV": 3.69, "gap_type": "direct", "valence_top_at": "near k = (0, 0, 0.67)", "conduction_bottom_at": "near k = (0, 0, 0.67)", "gaps_to_the_conduction_edge_at_other_points_eV": {"Γ": 4.21, "near k = (0, 0, 0.19)": 4.3}, "bowing_at_this_x_eV": 0.83, "bowing_with_spin_orbit_eV": 1.0, "end_members_gaps_in_this_structure_eV": {"YVO4": 4.49, "BiVO4": 3.75}, "mixing_energy_meV_per_atom": 1.2, "interaction_parameter_eV_per_shared_site": 0.067, "formation_energy_eV_per_atom": -2.262, "density_g_per_cm3": 6.03, "volume_Å3_per_atom": 14.19, "volume_above_vegards_law_percent": 0.0, "mean_nearest_neighbour_distances_Å": {"Y–O": 2.39, "Bi–O": 2.45}}, "structure": {"origin_choice": 2, "cell": {"a": 7.282, "c": 6.422}, "sites": [[{"Y": 0.125, "Bi": 0.875}, "4a", 0, 0.75, 0.125], ["V", "4b", 0, 0.25, 0.375], ["O", "16h", 0, 0.0686, 0.2053]], "relaxed_in": "r²SCAN", "starting_structure": "one between the relaxed YVO4 and BiVO4, both begun in the structure of YVO4, which is a measured one from the Crystallography Open Database"}, "ground_state": {"method": "r²SCAN", "program": "our DFT code", "energy_above_hull_meV_per_atom": 1}, "repeats": [{"of": "a random alloy's supercell", "report": ["VASP and our DFT code each calculated the alloy's cell and its end members' again in r²SCAN, with the atoms held. The cell had fewer k-points than for its values, whose error the two codes share.", "VASP's mixing energy is 0.1 meV per atom lower, and its forces on the cell differ by up to 0.01 eV/Å.", "On those k-points the cell's gap is 3.01 eV in VASP, and 3.00 in our DFT code. HSE06 wasn't repeated."], "run_times": {"this_calculation": ["Our DFT code, r²SCAN single point with band energies (96 atoms, 1 k-point, bands at 1 k-point): 24 s on 16 vCPUs (AMD EPYC).", "Our DFT code, r²SCAN single point with band energies, 2 runs (12 atoms, bands at 1 k-point): 8 s (256 k-points) and 10 s (6×6×6 k-mesh) on 4 vCPUs (AMD EPYC)."]}}], "notes_on_the_results": {"notes": ["The gap with spin–orbit coupling is HSE06's, less the 0.20 eV that the coupling takes from r²SCAN's gap in this cell.", "The bowing is of the gap near k = (0, 0, 0.67), which is 5.65 eV in YVO4 and 3.75 in BiVO4.", "The structure is the supercell's average, in YVO4's symmetry, and the atoms lie up to 0.06 Å from its sites. A learned potential took the relaxation's first steps, and DFT finished it.", "The formation energy is relative to rhombohedral Bi, hcp Y (ferromagnetic in r²SCAN, unlike the real metal; the moments lower it by about 40 meV per atom), bcc V and O₂ molecules."]}, "run_times": {"this_property": ["Our DFT code, r²SCAN single point, 7 runs (12 atoms): from 4 s (4×4×4 k-mesh, spin-polarised) to 10 s (6×6×6 k-mesh) on 4 vCPUs, summing to 49 s.", "Our DFT code, r²SCAN relaxation, 4 runs (12 atoms): from 7 s (4×4×4 k-mesh, 6 steps) to 10 s (4×4×4 k-mesh, 7 steps) on 4 vCPUs, summing to 33 s.", "Our DFT code, r²SCAN relaxation (96 atoms, 2×2×2 k-mesh, 5 steps): 79 s on 16 vCPUs (AMD EPYC).", "Our DFT code, r²SCAN single point with band energies, 8 runs (12 atoms): from 3 s (4×4×4 k-mesh, bands at 9 k-points) to 13 s (4×4×4 k-mesh, bands at 61 k-points) on 4 vCPUs, summing to 62 s.", "Our DFT code, r²SCAN single point with band energies (96 atoms, 1 k-point, bands at 6 k-points): 42 s on 16 vCPUs (AMD EPYC).", "The learned potential PET-OMat, first guess at the structure, which DFT may not use (12 atoms): 11 s on 4 vCPUs (Intel Xeon).", "The learned potential PET-MAD, relaxations of the shaken end members, with the choice of their supercell (96 atoms): 36 s on 4 vCPUs (Intel Xeon).", "Our DFT code, HSE06 single point with band energies, 4 runs (12 atoms, bands at 3 k-points): from 14 s (32 k-points) to 25 s (2×2×2 k-mesh) on 16 vCPUs (AMD EPYC), summing to 78 s.", "icet and the learned potential PET-MAD, search for a special quasirandom structure, and its relaxation to start DFT from (96 atoms): 35 s on 4 vCPUs (Intel Xeon).", "Our DFT code, r²SCAN+SOC single point with band energies, 2 runs (12 atoms, 2×2×2 k-mesh, bands at 3 k-points): 8 to 9 s each on 4 vCPUs (AMD EPYC).", "Our DFT code, r²SCAN+SOC single point with band energies (96 atoms, 1 k-point, bands at 1 k-point): 76 s on 16 vCPUs (AMD EPYC).", "Our DFT code, HSE06 single point with unfolded bands (96 atoms, 1 k-point, bands at 3 k-points): 21 min on 16 vCPUs (AMD EPYC).", "Together these used 7.1 vCPU-hours.", "Its runs, timed or not, include those on its pure end members."]}}